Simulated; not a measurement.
{"formula": "Sr7ZrN6", "space_group": "Pbcn", "property": "Bader charges", "method": {"name": "r²SCAN, with Bader's analysis of the density", "program": "our DFT code", "known_error": "In our tests on over 100 crystals, our DFT code's and VASP's mean charges of an element differed by 0.01 e in the median, and by about 0.3 e at most, in perchlorates, where our DFT code's match a calculation with all the electrons."}, "notes": ["Sites are numbered by element in the order of the structure's list, and are given only where an element's atoms differ by 0.05 e or more.", "A Bader charge is not an oxidation state: in a salt it's usually smaller, and in an alloy it also counts how the atoms share the space.", "Our own script averages the atoms' charges, and gives any maximum of the density on a bond between two like atoms of a non-metal or metalloid to those atoms.", "The remaining notes are on the crystal's structure and ground state.", "The gap in r²SCAN is typically 20 to 30% too narrow, by our tests."], "structure": {"cell": {"a": 12.147, "b": 6.765, "c": 13.866}, "sites": [["Sr", "4c", 0, 0.0318, 0.25], ["Sr", "8d", 0.0399, 0.2252, 0.5111], ["Sr", "8d", 0.2178, 0.3895, 0.116], ["Sr", "8d", 0.2309, 0.3462, 0.87], ["Zr", "4c", 0, 0.5331, 0.25], ["N", "8d", 0.0829, 0.3461, 0.3434], ["N", "8d", 0.1208, 0.2791, 0.6913], ["N", "8d", 0.1603, 0.0999, 0.9955]], "relaxed_in": "r²SCAN", "starting_structure": "a calculated one from the Materials Project"}, "values": {"mean_charges_e": {"Sr": 1.38, "Zr": 2.07, "N": -1.96}, "charges_of_unlike_sites_e": {"Sr1": 1.42, "Sr2": 1.37, "Sr3": 1.37, "Sr4": 1.39, "N1": -1.94, "N2": -1.95, "N3": -1.99}, "mean_basin_volumes_Å3": {"Sr": 19.8, "Zr": 13.1, "N": 22.2}}, "ground_state": {"method": "r²SCAN", "program": "our DFT code", "energy_above_hull_meV_per_atom": 28, "magnetic_order": "none"}, "run_times": {"this_property": ["Our DFT code, r²SCAN single point with Bader charges (56 atoms, 32 k-points): 52 s on 16 vCPUs (Intel Xeon)."]}}